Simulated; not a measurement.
{"material": "amorphous SiO₂/largely crystalline HfO₂ with an oxide layer of 50% Dy and 50% Li", "family": "dipole layers between amorphous silica and largely crystalline hafnia", "design": {"dopant": "Li", "codopant": "Dy", "share": 50}, "added_cations_1e14_per_cm2": {"Dy": 3.63, "Li": 3.63}, "method": "Learned potentials made this structure. NEP89 quenched the two films, and PET-MAD relaxed them, and then, with every mass set to 25 u, melted the middle of the stack at 5000 K, held it at 3200 K for 4.5 ps, cooled it to 1400 K in 9 ps and then to 100 K, and relaxed it. r²SCAN in our DFT code at 500 eV (PAW, Γ point, dipole correction) then relaxed it for up to 12 steps, towards 0.12 eV/Å. Atoms tagged 0 stayed where the potentials put them, and those tagged 2 moved as one body. The undoped stacks' and crystalline oxides' values were calculated beforehand in our DFT code, with the same PAW files. A threshold shift is the vacuum step of a blank, which is the same stack with a layer of HfO₂, less this stack's. The learned potential is poor for open 4f shells, so it melted Y in place of Dy, and only the DFT relaxation tells the two apart. There Dy is trivalent, with its 4f electrons held in the core, so their levels are left out of the gap.", "check_against_measurements": "This method missed its check: for six elements, differences between mean shifts were 0.32 V off, where 0.25 was allowed and predicting no change gives 0.44. That supports a large change's direction, and not its size. The other quantities are unchecked. Measured with Dy alone, in other stacks: about −0.25 V from a 1 nm cap, of which an unknown share reached the interface (Van Elshocht et al., Journal of Vacuum Science and Technology B 27, 209, 2009). No measured shift was compared for Li.", "limits": "There is no silicon channel, gate metal or fixed charge, and the layer was put at the interface by hand. The potentials have no explicit long-range electrostatics. PET-MAD's energies favour large dipoles more than r²SCAN's do, so it probably exaggerates differences between layers. The slab's free faces can set its gap. The melt's height is fixed by an assumed volume for each oxide, which the added thickness mostly repeats.", "note": "This is one small glass. Its step scatters from glass to glass by 0.6 to 1.2 V, depending on the layer, so only the mean of many is a prediction. A state's shares are as our DFT code divides it among the atoms, and another division would give other shares.", "caution": "Some of these results are doubtful; see the notes after them.", "zero_of_the_shifts": "The blank only adds HfO₂ to HfO₂, which should shift nothing, yet its vacuum step lies 0.26 ± 0.05 V from that of the stack with no layer, for an unknown cause. So the zero of these shifts is unsure by about that much, and those from the blank were mostly more negative than the measured ones.", "threshold_shift_of_all_cells_V": {"mean": -0.614, "standard_error": 0.071, "cells": 128, "mean_from_the_stack_with_no_layer": -0.349}, "r2SCAN": {"vacuum_step_hafnia_less_silica_eV": 0.037, "slab_gap_eV": 3.461, "highest_filled_state_shares": {"Si": 0.03, "O": 0.95, "Hf": 0.0, "Li": 0.01, "Dy": 0.01}, "lowest_empty_state_shares": {"Si": 0.3, "O": 0.66, "Hf": 0.0, "Li": 0.03, "Dy": 0.01}, "threshold_shift_V": -1.278, "largest_force_left_eV_per_angstrom": 0.1, "dopants": {"Dy": {"effective_coordination_number": 4.72, "oxygen_bond_angstrom": 2.234, "share_of_its_oxygens_on_Si": 0.88, "share_of_its_oxygens_on_Hf": 0.25}, "Li": {"effective_coordination_number": 3.14, "oxygen_bond_angstrom": 1.952, "share_of_its_oxygens_on_Si": 1.0, "share_of_its_oxygens_on_Hf": 0.0}}, "Si_O_Si_bridges": 38, "oxygens_on_one_Si": 20, "O_O_bonds": 0}, "structure_from_the_learned_potentials": {"cell_angstrom": [10.5, 10.5, 28.0], "elements": "Si Si O O O O Si Si O Si Si Si O O Si O O O O O Si Si Si O Si Si O O Si Si O Si O O O O O Si Si O O O O O O O O O O O Si O Si O O O Si O O O Si O O O O O O O O Si Si O O O O O Hf Hf Hf O O O Hf O O O O O Hf O Hf O Hf O O O O Hf O O Hf O Hf Hf Hf O O Hf Hf O Hf O O O O O Hf O O O O O Hf Hf Hf O Hf O Hf O O O O O O Hf O O O O O Hf O Hf Li O O Dy O Li Dy O Li Li Dy O O O Dy O", "tags": "1110111010001000001010101001111100010000111001100100101001011110011001011121111112121222212121211222122211121122221211122121211222111122222211211111111111111111", "positions_angstrom": [[9.506, 9.578, 14.222], [4.334, 9.615, 12.306], [1.955, 5.763, 9.416], [2.651, 1.291, 7.06], [8.882, 10.121, 12.833], [3.933, 8.591, 13.475], [4.87, 4.236, 15.964], [8.625, 1.405, 5.95], [7.811, 7.409, 12.55], [2.862, 2.906, 6.99], [1.826, 6.92, 8.343], [10.411, 3.842, 5.9], [4.242, 3.492, 14.722], [6.499, 3.457, 7.224], [7.624, 4.631, 7.268], [4.256, 3.054, 6.069], [7.015, 5.874, 6.444], [8.949, 10.359, 5.528], [5.469, 6.857, 11.417], [7.37, 8.236, 5.402], [8.226, 0.967, 9.07], [3.783, 0.12, 7.097], [2.836, 4.458, 9.804], [3.461, 9.398, 6.066], [6.694, 7.957, 11.592], [7.291, 8.768, 8.608], [8.755, 1.414, 7.593], [6.692, 2.289, 12.8], [0.423, 3.876, 11.6], [8.269, 3.879, 10.054], [0.408, 5.047, 12.722], [4.527, 5.644, 12.008], [2.096, 7.242, 5.197], [6.136, 8.044, 7.718], [7.091, 1.838, 5.464], [0.982, 4.238, 17.448], [9.135, 4.276, 6.813], [0.604, 6.722, 5.684], [6.324, 7.329, 6.254], [3.176, 3.6, 8.449], [0.017, 8.297, 13.953], [7.759, 2.378, 9.727], [4.016, 0.629, 12.57], [7.843, 4.937, 8.831], [9.776, 2.42, 5.318], [7.322, 7.992, 10.023], [1.628, 8.376, 9.057], [1.421, 3.504, 6.483], [3.222, 7.095, 7.52], [9.847, 3.992, 10.36], [3.409, 7.758, 6.042], [8.639, 8.682, 7.649], [6.923, 3.853, 12.785], [4.869, 7.239, 5.533], [3.564, 8.975, 10.949], [10.0, 7.893, 5.419], [8.78, 8.806, 6.0], [1.57, 0.072, 10.2], [7.026, 10.352, 8.856], [7.405, 4.459, 11.258], [1.266, 0.682, 15.512], [5.478, 4.638, 12.8], [1.918, 3.721, 10.902], [5.224, 0.85, 6.873], [3.758, 9.966, 8.558], [0.282, 2.503, 12.404], [4.226, 4.922, 10.501], [0.204, 5.249, 5.064], [0.657, 6.54, 7.302], [2.694, 9.536, 9.742], [5.748, 2.313, 6.352], [9.391, 0.323, 9.946], [3.739, 2.599, 19.052], [6.287, 2.478, 19.331], [7.982, 2.493, 22.931], [1.001, 7.776, 17.305], [7.441, 5.994, 16.988], [4.862, 4.282, 18.865], [5.029, 7.725, 18.723], [3.829, 9.411, 19.064], [2.173, 9.822, 15.531], [2.732, 5.997, 22.925], [10.23, 7.748, 18.846], [10.424, 2.496, 22.874], [1.854, 2.195, 15.43], [7.984, 5.991, 22.926], [2.726, 9.496, 22.928], [10.378, 7.748, 20.917], [9.129, 7.745, 22.504], [6.547, 7.878, 17.317], [6.542, 9.492, 21.404], [1.061, 2.305, 19.218], [9.13, 0.742, 22.506], [0.981, 6.021, 19.264], [7.655, 4.239, 21.114], [3.724, 5.99, 18.948], [9.032, 9.361, 18.608], [3.876, 0.744, 22.504], [5.128, 0.743, 20.919], [7.657, 0.74, 21.118], [2.278, 2.517, 17.607], [5.129, 7.742, 20.917], [3.876, 7.746, 22.501], [3.878, 4.245, 22.505], [10.108, 0.774, 18.794], [6.304, 9.542, 19.254], [2.034, 5.888, 15.426], [1.293, 5.998, 21.398], [7.554, 9.674, 17.231], [6.263, 5.878, 19.12], [6.542, 5.992, 21.403], [7.656, 7.744, 21.116], [5.128, 4.243, 20.921], [10.38, 0.744, 20.918], [1.041, 9.567, 19.25], [10.425, 5.997, 22.871], [2.225, 6.047, 17.482], [8.75, 0.945, 17.253], [8.451, 9.45, 15.444], [2.406, 7.748, 21.11], [2.407, 0.747, 21.112], [3.539, 7.767, 17.152], [6.541, 2.49, 21.404], [7.519, 2.427, 17.732], [1.29, 9.497, 21.398], [9.032, 2.542, 19.16], [4.89, 0.706, 18.822], [10.42, 9.497, 22.873], [1.293, 2.496, 21.4], [2.731, 2.496, 22.93], [8.436, 4.155, 17.291], [8.975, 6.217, 18.605], [6.225, 0.715, 17.256], [3.539, 4.297, 17.058], [5.167, 9.492, 22.871], [9.129, 4.241, 22.501], [5.173, 2.492, 22.878], [5.175, 5.996, 22.877], [7.978, 9.493, 22.936], [2.407, 4.246, 21.114], [3.38, 0.764, 17.434], [9.97, 4.377, 18.755], [10.379, 4.242, 20.915], [2.395, 9.43, 17.622], [0.19, 9.825, 9.044], [7.936, 4.467, 13.85], [5.992, 9.386, 11.956], [2.257, 7.829, 14.393], [5.661, 5.632, 15.959], [7.158, 0.502, 12.598], [2.218, 4.218, 14.103], [0.079, 0.384, 14.462], [4.876, 2.049, 13.327], [6.272, 5.711, 10.013], [0.1, 0.524, 11.806], [0.864, 0.7, 17.148], [3.19, 5.866, 12.856], [5.811, 3.444, 17.07], [9.129, 6.242, 13.726], [8.706, 6.628, 15.776]]}, "structure_after_r2SCAN": {"cell_angstrom": [10.5, 10.5, 28.0], "elements": "Si Si O O O O Si Si O Si Si Si O O Si O O O O O Si Si Si O Si Si O O Si Si O Si O O O O O Si Si O O O O O O O O O O O Si O Si O O O Si O O O Si O O O O O O O O Si Si O O O O O Hf Hf Hf O O O Hf O O O O O Hf O Hf O Hf O O O O Hf O O Hf O Hf Hf Hf O O Hf Hf O Hf O O O O O Hf O O O O O Hf Hf Hf O Hf O Hf O O O O O O Hf O O O O O Hf O Hf Li O O Dy O Li Dy O Li Li Dy O O O Dy O", "tags": "1110111010001000001010101001111100010000111001100100101001011110011001011121111112121222212121211222122211121122221211122121211222111122222211211111111111111111", "positions_angstrom": [[9.455, 9.257, 13.872], [4.271, 9.376, 12.279], [2.005, 5.779, 9.433], [2.651, 1.291, 7.06], [8.878, 9.934, 12.519], [3.925, 8.251, 13.356], [4.84, 3.73, 15.68], [8.625, 1.405, 5.95], [7.77, 7.27, 12.539], [2.862, 2.906, 6.99], [1.826, 6.92, 8.343], [10.411, 3.842, 5.9], [4.193, 3.104, 14.373], [6.499, 3.457, 7.224], [7.624, 4.631, 7.268], [4.256, 3.054, 6.069], [7.015, 5.874, 6.444], [8.949, 10.359, 5.528], [5.473, 6.745, 11.338], [7.37, 8.236, 5.402], [8.214, 0.972, 9.06], [3.783, 0.12, 7.097], [2.861, 4.447, 9.792], [3.461, 9.398, 6.066], [6.689, 7.85, 11.558], [7.291, 8.768, 8.608], [8.755, 1.414, 7.593], [6.664, 2.15, 12.651], [0.427, 3.832, 11.514], [8.256, 3.829, 10.016], [0.359, 5.046, 12.555], [4.557, 5.527, 11.976], [2.096, 7.242, 5.197], [6.136, 8.044, 7.718], [7.091, 1.838, 5.464], [0.952, 3.686, 17.125], [9.135, 4.276, 6.813], [0.604, 6.722, 5.684], [6.324, 7.329, 6.254], [3.176, 3.6, 8.449], [-0.025, 7.988, 13.636], [7.668, 2.369, 9.666], [3.88, 0.374, 12.553], [7.843, 4.937, 8.831], [9.776, 2.42, 5.318], [7.347, 7.984, 10.013], [1.594, 8.389, 9.004], [1.421, 3.504, 6.483], [3.222, 7.095, 7.52], [9.848, 3.816, 10.282], [3.409, 7.758, 6.042], [8.639, 8.682, 7.649], [6.927, 3.714, 12.734], [4.869, 7.239, 5.533], [3.524, 8.806, 10.876], [10.0, 7.893, 5.419], [8.78, 8.806, 6.0], [1.595, 0.065, 10.173], [7.026, 10.352, 8.856], [7.439, 4.396, 11.249], [1.279, 0.206, 15.238], [5.542, 4.582, 12.792], [1.921, 3.664, 10.832], [5.224, 0.85, 6.873], [3.758, 9.966, 8.558], [0.437, 2.503, 12.441], [4.29, 4.8, 10.461], [0.204, 5.249, 5.064], [0.657, 6.54, 7.302], [2.688, 9.498, 9.716], [5.748, 2.313, 6.352], [9.422, 0.393, 9.91], [3.716, 2.074, 18.753], [6.267, 1.934, 18.996], [7.962, 1.943, 22.604], [0.978, 7.244, 17.003], [7.443, 5.48, 16.791], [4.86, 3.735, 18.545], [4.985, 7.19, 18.405], [3.798, 8.87, 18.758], [2.091, 9.302, 15.242], [2.712, 5.447, 22.598], [10.175, 7.182, 18.515], [10.403, 1.945, 22.547], [1.903, 1.7, 15.149], [7.964, 5.441, 22.599], [2.705, 8.946, 22.602], [10.357, 7.198, 20.59], [9.108, 7.194, 22.177], [6.497, 7.351, 17.026], [6.521, 8.942, 21.077], [1.014, 1.782, 18.913], [9.109, 0.192, 22.179], [0.963, 5.473, 18.94], [7.634, 3.689, 20.788], [3.716, 5.434, 18.642], [9.003, 8.798, 18.26], [3.855, 0.194, 22.177], [5.107, 0.192, 20.592], [7.637, 0.19, 20.791], [2.262, 1.993, 17.336], [5.108, 7.192, 20.59], [3.855, 7.195, 22.174], [3.858, 3.694, 22.179], [10.068, 0.219, 18.483], [6.28, 9.012, 18.936], [1.947, 5.406, 15.166], [1.272, 5.447, 21.071], [7.526, 9.119, 16.885], [6.265, 5.321, 18.788], [6.522, 5.441, 21.076], [7.636, 7.194, 20.789], [5.107, 3.693, 20.594], [10.359, 0.194, 20.591], [1.002, 9.025, 18.926], [10.404, 5.446, 22.544], [2.195, 5.524, 17.2], [8.724, 0.386, 16.946], [8.372, 9.054, 15.04], [2.385, 7.198, 20.783], [2.387, 0.197, 20.786], [3.503, 7.228, 16.858], [6.521, 1.94, 21.077], [7.495, 1.876, 17.391], [1.269, 8.947, 21.072], [8.988, 1.98, 18.841], [4.878, 0.158, 18.497], [10.4, 8.947, 22.546], [1.272, 1.946, 21.074], [2.71, 1.946, 22.603], [8.406, 3.62, 16.983], [8.94, 5.62, 18.414], [6.203, 0.147, 16.931], [3.506, 3.769, 16.746], [5.146, 8.942, 22.545], [9.109, 3.691, 22.174], [5.152, 1.942, 22.551], [5.154, 5.446, 22.55], [7.957, 8.943, 22.61], [2.386, 3.696, 20.788], [3.348, 0.224, 17.144], [9.953, 3.793, 18.454], [10.358, 3.692, 20.589], [2.36, 8.887, 17.328], [0.202, 9.872, 9.019], [7.966, 4.234, 13.818], [5.942, 9.255, 11.937], [2.18, 7.321, 14.069], [5.653, 5.104, 15.767], [7.148, 0.336, 12.444], [2.134, 3.72, 13.901], [0.069, 0.037, 14.17], [4.872, 1.756, 13.17], [6.206, 5.55, 9.989], [0.136, 0.505, 11.76], [0.836, 0.225, 16.846], [3.155, 5.618, 12.731], [5.744, 2.824, 16.711], [9.111, 6.06, 13.666], [8.776, 6.34, 15.76]]}, "notes_on_the_results": {"known_limit": "Where our DFT code holds a lanthanide's 4f shell in the core, it uses pslibrary's PAW files with an added f projector. That projector was set by agreement with VASP, so a repeat in VASP isn't wholly independent. "}, "run_times": ["melt and quench of 2 cells with the learned potential PET-MAD, 64 runs (160 atoms): 2,082 to 7,195 s each on 4 vCPUs (AMD EPYC, Intel Xeon).", "r²SCAN relaxation in our DFT code, 128 runs (160 atoms): 103 to 866 s each on 16 vCPUs (AMD EPYC, Intel Xeon).", "HSE06 single point in our DFT code, 4 runs (160 atoms): 633 to 886 s each on 16 vCPUs (AMD EPYC, Intel Xeon)."]}